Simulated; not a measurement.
{"formula": "LuNbO4", "space_group": "P2/c", "property": "point defect", "of": {"defect": "F on O's site", "site": ["O", "4g", 0.2503, 0.0744, 0.5891]}, "method": {"name": "r²SCAN supercell at one k-point, searched from several starting structures in PBEsol, relaxed in VASP, given its energies by single points in our DFT code, corrected for its size, and set against HSE06's band edges", "program": "VASP 6.6.1 for the supercells' structures, with our DFT code for their energies, our DFT code for the band edges and the permittivity, and pydefect 0.10.1 for the correction", "known_error": "Twenty donors' levels were 0.15 eV from measured ones on average, but the seven deeper than 0.1 eV were 0.4 off and the worst 1.4; formation energies were 0.5 eV off for Schottky and Frenkel pairs, nearly all in halides, and a like calculation of neutral oxygen vacancies was 0.8 eV off. All those tests but the oxygen vacancies' had VASP's energies for the supercells, and not our DFT code's. The cells weren't relaxed again in our DFT code, which would usually change the energies only slightly. A capture's relaxation and emission peak are more sensitive to that."}, "notes": ["Charges from +1 to −1 were calculated, in a supercell of 96 atoms whose images lie 10.7 Å apart. There, at one mean-value k-point, away from Γ, VASP relaxed eleven defect structures with PBEsol, and then, with r²SCAN, the best at each charge that the defect held. A relaxation stops, often at its first step in the second functional, once it is predicted to gain under 4 meV more in the first or 8 meV in the second, and that gain is counted. One that runs out of steps may have up to 50 meV left. The size correction (after Kumagai and Oba) uses a static permittivity of 15 to 23 by axis. Of two sites it is on the one that is lowest at a charge of +1, by 0.19 eV in PBEsol. Its other charges were started only there, and on another site its levels may differ.", "Only the nearest neighbours are listed, so longer bonds may be left out. In such a compound of Nb, HSE06's gap may be too wide as well as too narrow, and the levels' depths err with it. The edges' error also passes into the formation energies of charged states, and of those with a shallow or localised carrier.", "The remaining notes are on the crystal's structure and ground state.", "In a wide-gap oxide of Ti, V, Nb, Ta, Mo or W, the gap in r²SCAN is typically 0 to 15% below the measured edge of absorption, by our tests."], "caution": "Some of these results are doubtful; see the notes after them.", "values": {"host_band_gap_eV": 4.97, "stable_charges": [1, 0], "further_charges_may_be_stable": true, "transition_levels": [{"charges": "+1/0", "above_valence_band_eV": 4.1, "below_conduction_band_eV": 0.87}], "formation_energy_with_fermi_level_at_valence_band_top_eV": {"+1": -3.25, "0": 0.85}, "formation_energy_with_fermi_level_in_mid_gap_eV": -0.76, "growth_for_these_energies": {"favours_the_defect": "most", "chemical_potentials_from_elements_at_0_K_eV": {"F": -4.55, "O": -4.05}, "in_equilibrium_with": ["solid LuF₃ (structure by analogy)", "solid Nb₂O₃ (structure by analogy)", "solid Lu₃O₂F₅ from the Materials Project"]}, "unpaired_electrons": {"+1": 0, "0": 1}, "capture_of_a_carrier": {"charge_before": 0, "captures": "hole", "zero_phonon_line_eV": 4.1, "relaxation_energy_eV": null, "mean_phonon_energy_meV": null, "huang_rhys_factor": null, "classical_barrier_to_nonradiative_capture_eV": null, "emission_peak_if_radiative_eV": null, "emission_width_at_300_K_eV": null}}, "structure": {"cell": {"a": 5.051, "b": 5.358, "c": 5.246, "beta": 95.29}, "sites": [["Lu", "2e", 0, 0.2409, 0.25], ["Nb", "2f", 0.5, 0.7088, 0.25], ["O", "4g", 0.2503, 0.0744, 0.5891], ["O", "4g", 0.2605, 0.4403, 0.9799]], "relaxed_in": "r²SCAN", "starting_structure": "a calculated one from the Materials Project"}, "ground_state": {"method": "r²SCAN", "program": "our DFT code", "energy_above_hull_meV_per_atom": 0, "magnetic_order": "none"}, "notes_on_the_results": {"notes": ["Aligned by the mean electrostatic potential, HSE06's valence-band top lies 0.74 eV below r²SCAN's, and its conduction-band bottom 0.44 eV above r²SCAN's, whose gap is 3.80 eV with the supercell's settings. Unless it is said below, a deep level stays put while those edges move, so its depth changes by that edge's shift.", "The formation energies and levels are from single points in our DFT code with r²SCAN, at the same k-point, on the structures that VASP relaxed: the perfect cell's and the defect's at charges of +1 and 0. The elements' energies are our DFT code's too, as the chemical potentials are. The structures, the spins, the orbitals that decide which states count and the relaxation that follows a capture are VASP's. So are r²SCAN's own gap and band edges above, and the energy by which the perfect crystal traps a carrier, which therefore compares only roughly with the energies here.", "At a charge of +1, it has 1 Nb at 2.08 Å and 2 Lu at 2.36 Å, where O had 1 Nb at 1.86 Å and 2 Lu at 2.27 to 2.32 Å. At a charge of 0, with one unpaired electron and 83% of the atoms' spin on one Nb, it has 1 Nb at 2.12 Å and 2 Lu at 2.30 Å, where O had 1 Nb at 1.86 Å and 2 Lu at 2.27 to 2.32 Å.", "At a charge of 0 the defect can capture a hole from the valence-band top, which frees 4.10 eV. The energy that the atoms then give to phonons is too sensitive to the small forces that were left on the initial structure, so it isn't given, and nor is what follows from it. Any error in HSE06's gap passes into these energies. The hole is taken from its band's edge, though by this method it first traps itself in this crystal, by 0.40 eV, which would lower the zero-phonon line by as much.", "At a charge of −1 the extra electrons spread widely from each of the search's usual starting structures that settled in PBEsol, whose conduction band lies too low. So four distorted starting structures were relaxed again at a k-point where that band lies 0.09 eV higher. None gave a settled structure with those electrons localised in the gap. A DX centre isn't ruled out.", "F₂ and O₂ are taken as no richer than at 1000 K and 1 bar, and all else is at 0 K. With the Fermi level less than 3.25 eV above the valence-band top its energy is below zero, so it would form until it had pushed the Fermi level back.", "Another form of this crystal is 5 meV per atom lower, so this one may be unstable to a distortion that this supercell can't hold."]}, "run_times": {"this_property": ["Our DFT code, r²SCAN single point (12 atoms, 72 k-points): 8 s on 4 vCPUs (Intel Xeon).", "Our DFT code, HSE06 single point with band energies (12 atoms, 40 k-points, bands at 3 k-points): 52 s on 16 vCPUs (AMD EPYC).", "Our DFT code, r²SCAN single point with band energies (12 atoms, 160 k-points, bands at 4 k-points): 13 s on 4 vCPUs (Intel Xeon).", "Our DFT code, r²SCAN DFPT Γ-point phonons, permittivity and Born charges with their ground state (12 atoms, 72 k-points, further k-points of its own for the field's response): 25 s on 16 vCPUs (AMD EPYC).", "pydefect, finite-size charge corrections, 12 runs: 2 s each on 4 vCPUs (Intel Xeon), summing to 24 s.", "Our DFT code, r²SCAN single point, 3 runs (96 atoms, 1 k-point): from 25 s (charged cell) to 89 s (spin-polarised) on 4 vCPUs (Intel Xeon), summing to 2.7 min.", "Its runs, timed or not, include those on the perfect crystal, and any on an element, but not those behind its hull of competing phases."]}}